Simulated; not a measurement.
{"formula": "HfRh", "space_group": "Pm-3m", "property": "relaxed structure and ground state", "method": {"name": "r²SCAN", "program": "VASP 6.6.1", "in_general": "The crystal is relaxed with density functional theory in VASP, a plane-wave PAW code, using r²SCAN, a meta-GGA functional, with spin. DFT starts from a learned potential's guess (PET-MAD or PET-OMat) where that lies near the starting structure, and from the starting structure too where the guess goes far. A few collinear magnetic orders are tried wherever a moment survives, and the relaxation keeps the starting symmetry unless such an order lowers it. All this is at 0 K, for perfectly ordered crystals, without zero-point energy, spin–orbit coupling, a Hubbard U or long-range dispersion forces. VASP gives the energies, forces and stresses, and our own optimiser moves the atoms and the cell, with the stress corrected for the finite cutoff.", "caveats": ["In tests, the formation energies of hafnium's oxides and nitrides differed by up to 0.07 eV per atom between programs that used the same functional."]}, "structure": {"cell": {"a": 3.249}, "sites": [["Hf", "1a", 0, 0, 0], ["Rh", "1b", 0.5, 0.5, 0.5]], "relaxed_in": "r²SCAN", "starting_structure": "a measured one from the Crystallography Open Database", "before_relaxation": {"space_group": "Pm-3m", "cell": {"a": 3.227}, "sites": [["Hf", "1a", 0, 0, 0], ["Rh", "1b", 0.5, 0.5, 0.5]]}}, "values": {"volume_Å3_per_atom": 17.14, "density_g_per_cm3": 13.63, "formation_energy_eV_per_atom": -0.893, "cohesive_energy_eV_per_atom": 6.82, "band_gap_eV": 0.0, "magnetic_order": "none"}, "measured": ["Measured at an unlisted temperature: a = 3.227 Å (Zeitschrift für Metallkunde 55, 704, 1964; COD 1522742). The relaxed volume is 2.1% larger."], "notes_on_the_results": {"notes": ["Relaxed HfRh: space group Pm-3m, 2 atoms in the primitive cell, 17.14 Å³ per atom, 13.63 g/cm³", "Neighbours: Hf has 8 Rh at 2.81 Å and 6 Hf at 3.25 Å. Rh has 8 Hf at 2.81 Å and 6 Rh at 3.25 Å.", "Formation energy: −0.893 eV per atom, from hcp Hf (space group P6_3/mmc) and fcc Rh (space group Fm-3m).", "Cohesive energy: 6.82 eV per atom, from free atoms. The elements' own are Hf 6.43, Rh 5.42. These all leave out spin–orbit coupling, which usually lowers a free atom's energy more than a bound one's, and so would probably lower the crystal's cohesive energy.", "Magnetism: no moments. No lower state came from starting with parallel or opposed spins.", "Band gap (r²SCAN): none, so it is a metal. The density of states at the Fermi level, averaged over about 0.1 eV, is 0.89 per eV per atom."]}, "run_times": {"this_calculation": ["VASP, r²SCAN single point, 7 runs (light settings): from 19 s (2 atoms, 128 k-points, spin-polarised) to 3.8 min (4 atoms, 512 k-points, spin-polarised) on 4 vCPUs (AMD EPYC), summing to 10 min.", "The learned potential PET-OMat, finite-difference Hessian to precondition DFT's relaxation, 2 runs (2 atoms): 7 to 8 s each on 4 vCPUs (AMD EPYC).", "VASP, r²SCAN relaxation, 2 runs (2 atoms): 70 s (1,372 k-points, 3 steps) and 1.8 min (3,456 k-points, 2 steps) on 4 vCPUs (AMD EPYC).", "VASP, r²SCAN single point with band energies (2 atoms, 1,372 k-points, bands at 140 k-points): 48 s on 4 vCPUs (AMD EPYC).", "Together these used 56 vCPU-minutes."]}}